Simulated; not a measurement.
{"formula": "K2SrCu(NO2)6", "space_group": "Fmmm", "property": "magnetic ground state among collinear orders", "method": {"name": "r²SCAN", "program": "dft", "known_error": "On insulators without a U in our tests, it told rightly whether a magnet has a net moment or is an antiferromagnet in 124 of 135, missed measured ordered moments by 0.4 μB on average, and gave an order to 9 of 22 that really have none. Its competing phases and elements may have used one too. Put on one zero, their energies agreed within 0.13 meV per atom in nine of ten, but about one magnetic run in fifty ended in another state."}, "notes": ["The moments are spins alone, and a site's is that within a sphere whose radius is about 0.4 of its atom's shortest bond.", "A label such as N1 counts that element's sites, in the structure's order."], "caution": "Some of these results are doubtful; see the notes after them.", "values": {"magnetic_order": "antiferromagnetic", "kind_of_order_is_decided_in_this_method": true, "net_moment_μB_per_formula_unit": 0.0, "site_moments_μB": {"Cu": [0.56, -0.56], "N1": [0.04, -0.04], "N2": [0.04, -0.04]}, "list_of_orders": [{"order": "the ground state's order (spins opposed in all of the Cu–Cu pairs at 7.34 Å and none at 7.52 Å)", "energy_meV_per_magnetic_atom": -1.6}, {"order": "spins opposed in all of the Cu–Cu pairs at 7.34 Å and all at 7.52 Å", "energy_meV_per_magnetic_atom": -1.5}, {"order": "spins opposed in half of the Cu–Cu pairs at 7.34 Å and half at 7.52 Å", "energy_meV_per_magnetic_atom": -0.8}, {"order": "parallel spins", "energy_meV_per_magnetic_atom": 0}]}, "structure": {"cell": {"a": 10.367, "b": 10.401, "c": 10.905}, "sites": [["K", "8f", 0.25, 0.25, 0.25], ["Sr", "4a", 0, 0, 0], ["Cu", "4b", 0, 0, 0.5], ["N", "8g", 0.3042, 0, 0], ["N", "8h", 0, 0.3044, 0], ["N", "8i", 0, 0, 0.2876], ["O", "16m", 0, 0.1022, 0.2268], ["O", "16n", 0.2424, 0, 0.0977], ["O", "16o", 0.1028, 0.2428, 0]], "relaxed_in": "r²SCAN", "starting_structure": "a measured one from the Crystallography Open Database"}, "ground_state": {"method": "r²SCAN", "program": "dft", "energy_above_hull_meV_per_atom": 141}, "notes_on_the_results": {"notes": ["By their coarse meshes of k-points, the list's energies can be several meV off.", "Spins are opposed in all of the Cu–Cu pairs at 7.34 Å and in half at 7.53 Å. The spins form alternating (010) layers, 5.2 Å apart. With its spins parallel, the net moment is 1.00 μB per formula unit, which counts the spin outside the spheres too. The spins lie 7.3 Å or more apart and hardly couple, so they would be paramagnetic at all but the lowest temperatures.", "This is the lowest state found from six collinear starts. The list's distances and energies, per Cu, are from rougher runs with fewer k-points, on the structure relaxed from parallel spins. With the full k-points, and relaxed only where that promised a gain, this state lies 1.6 meV per Cu below parallel spins. Relaxing this order promised next to no gain, so its structure is the one to which the parallel start relaxed. The list leaves out further states, from +0.4 up.", "Without a U, the gap in r²SCAN of a compound with moments on an open d shell can be several times too narrow."]}}